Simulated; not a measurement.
{"step": "Ni(CH2CHCH2)(Cp)* → Ni(CH2CHCH2)* + (Cp)*", "abbreviations": {"Cp": "cyclopentadienyl, C5H5"}, "face": "Ni(111)", "about": "Part of a network of reactions for the thermal atomic layer deposition of Ni on itself. The slab was cut from the crystal at rev-vdW-DF2's lattice (a = 3.497 Å), and is 6.1 Å thick, with its lowest 50% of atoms held. It's a magnet in rev-vdW-DF2, with up to 0.7 μB on an atom, and the learned potentials that proposed its structures take no spin. In rev-vdW-DF2's tests of this slab with Cl, CO and an adatom, a finer k-mesh than the energies' moved an energy of adsorption by up to 0.01 eV (0.8%), a wider cell (where the site was the same) by 0.007 eV (0.4%), and more held layers by 0.01 eV (0.6%), where the percentages are of those energies' mean size. r²SCAN+rVV10 makes the clean slab a stronger magnet than rev-vdW-DF2 does (0.81 μB an atom against 0.65), and can stand apart on it: counted from CH₄ and H₂, it puts a C atom 0.48 eV higher, against at most 0.13 on the pure metals without spin.", "method": "Plane-wave PAW DFT in our DFT code. rev-vdW-DF2 made the structures and vibrations, from starts that learned potentials proposed, and r²SCAN+rVV10, optB88-vdW and RPBE are single points on those structures. optB88-vdW is close kin to rev-vdW-DF2, so their agreement shows little, and RPBE has no dispersion, so it binds large fragments too weakly. A star marks what is adsorbed. Each fragment is alone in its cell on a clean face, where a film that grows is crowded and rough. Energies are electronic, with no zero-point energy unless they say so. The slab is Ni64, with its lowest 32 atoms held, in a cell of 0.85 nm² by 25 Å, with a dipole correction. Its k-mesh is 2×2 shifted for structures and 3×3 shifted for energies, which are extrapolated from a Gaussian smearing of 0.2 eV. Each energy had a search for lower electronic states. rev-vdW-DF2's also tested for a magnet, and the other methods have spin only where it found one. Wavenumbers are with the slab held still, so by the reduced mass the stretch of a bond to one of its atoms is too low, by up to about half where that atom is much the lighter. Reactants and products are each at their lowest found, and apart, from runs that aren't among those timed here. For a metal complex that any cycle doses, a whole silane, H2, O2, O3 and N2O, that is only among the forms in which it lands from the gas. Free molecules and solids were relaxed in rev-vdW-DF2 too, in cells and meshes of their own, and each method has one cutoff for them and the slab. Atoms count as bonded within 1.22 times the sum of their covalent radii plus 0.1 Å, and hollows of different stacking aren't told apart.", "search": "The learned potential PET-MAD began 64 scans, and refined the lowest. Another learned potential climbed from 32 copies of the lowest tops. DFT tried 5 of the lowest paths, and a lower one may exist. Moves between sites and conformers are taken to be faster than the step. One calculator jumped between all these structures, which is the likely cause of any warning on its trajectory's energy.", "known_errors": ["Against 15 barriers of small molecules on Ru, Rh, Ir and NiAl, derived from measurements (three are those of functionals that match molecular beams, one of them RPBE), the mean absolute error was 0.41 eV (46% of the mean size) in rev-vdW-DF2, 0.50 (55%) in r²SCAN+rVV10, 0.35 (39%) in optB88-vdW and 0.16 (18%) in RPBE. On average rev-vdW-DF2 put the 7 from the gas 0.56 eV (77%) too low, the 5 splittings on the surface 0.29 eV (31%) too low and the 3 recombinations 0.28 eV (22%) too high. In rev-vdW-DF2, 29 differences between them of over 0.2 eV (0.87 on average) were 58% off, and 86% had the right sign. So rev-vdW-DF2 missed our pass mark (0.2 eV and 25%, with differences under 50% off and 85% right in sign). RPBE met it. Trends between faces are barely tested. No measured case had a halogen, a precursor or a large ligand, or was on Mo or a silicide.", "In all 26 whole reactions that were checked against tabulated enthalpies (of metal halides, carbonyls and RuO₄), all four methods put the way from the gaseous precursor to the film too far uphill, by a mean 1.6 to 1.9 eV a molecule (47% to 57% of the mean size). Their spread doesn't show this error, and how it's shared among the steps is unknown.", "A random 162 steps were searched again on PET-MAD alone, about three times as hard and from another seed. In rev-vdW-DF2 its top was over 0.1 eV lower (about 14% of a typical barrier) in 24, and that much higher in 11. Only 10 of the lower ones were converged saddles that lead to the products, and those were at most 0.5 eV lower.", "As a test of the program alone, VASP made r²SCAN+rVV10 single points on the same structures for 1099 steps of smaller fragments without spin. Its barriers differed from our DFT code's by a mean 0.004 eV (0.6% of their mean size), and by at most 0.03."], "outcome": "The top is a saddle that was converged on DFT's forces, with a negative curvature along its mode. DFT relaxations from its two sides gave the structures before and after it. Those could stop at 0.05 eV/Å, so either may be a shelf and no true minimum. The saddle's mode hardly changes the reacting Ni–C distance, so it's mainly another motion, such as a turn, a slide or an approach to the slab.", "top_above_the_reactants_eV": {"r²SCAN+rVV10": 0.52, "optB88-vdW": 0.48, "RPBE": 0.77}, "top_above_the_free_molecule_eV": {"r²SCAN+rVV10": -0.66, "optB88-vdW": -0.55, "RPBE": 1.32, "signs": "differ, but only by RPBE's"}, "reaction_energy_eV": {"rev-vdW-DF2": -1.5, "r²SCAN+rVV10": -1.48, "optB88-vdW": -1.55, "RPBE": -1.3, "range": "0.25 eV, 17% of their mean size (0.07 eV without RPBE)", "signs": "agree"}, "rates": {"about": "By transition-state theory, at kT/h over the highest in free energy of the top and the two sides, with no tunnelling, diffusion or count of equivalent paths. Where two fragments meet, a constant is per site, and is to be multiplied by both coverages. The adsorbate's atoms vibrate harmonically on a rigid slab, with imaginary modes and those under 50 cm⁻¹ raised to that, which understates the entropy of what is loosely bound.", "°C": [200, 300, 400], "forward": {"rev-vdW-DF2_zero_point_change_to_the_top_eV": -0.1, "rev-vdW-DF2_prefactor_over_the_top_at_300_°C_per_s": "1.1e+12", "log10_rate_constant_per_s": {"rev-vdW-DF2": [8.1, 8.8, 9.3], "r²SCAN+rVV10": [7.5, 8.3, 8.9], "optB88-vdW": [8.0, 8.7, 9.2], "RPBE": [4.9, 6.1, 7.0], "range": [3.2, 2.7, 2.3], "range_without_RPBE": [0.6, 0.5, 0.4]}}, "backward": {"rev-vdW-DF2_zero_point_change_to_the_top_eV": -0.12, "rev-vdW-DF2_prefactor_over_the_top_at_300_°C_per_s": "8.5e+11", "log10_rate_constant_per_s": {"rev-vdW-DF2": [-7.8, -4.4, -1.9], "r²SCAN+rVV10": [-8.2, -4.7, -2.2], "optB88-vdW": [-8.4, -4.9, -2.4], "RPBE": [-8.9, -5.3, -2.7], "range": [1.1, 0.9, 0.8], "range_without_RPBE": [0.6, 0.5, 0.5]}}, "from_the_gas": {"about": "Of an ideal gas that is trapped at every collision, and then either leaves or takes this step, on 15 sites a nm².", "collisions_per_site_and_s_at_10_Pa": [6300.0, 5700.0, 5300.0], "log10_chance_per_collision": {"rev-vdW-DF2": [0.0, 0.0, -0.1], "r²SCAN+rVV10": [0.0, 0.0, -0.1], "optB88-vdW": [0.0, -0.1, -0.3], "RPBE": [-17.9, -15.6, -13.9], "range": [17.9, 15.6, 13.8], "range_without_RPBE": [0.0, 0.1, 0.2]}}}, "in_rev-vdW-DF2": {"apart": {"Ni(CH2CHCH2)(Cp)*": "C to 1 Ni (×5)", "Ni(CH2CHCH2)*": "Ni to 3 Ni", "(Cp)*": "C to 1 Ni (×5)"}, "along_the_path": {"before": {"parting_Ni1–C16_Å": 2.1, "bonded": "C to 1 Ni (×5)"}, "top": {"eV_against_the_top_on_the_structures_mesh": 0.0, "parting_Ni1–C16_Å": 1.99, "bonded": "C to 1 Ni (×4); C to 2 Ni"}, "after": {"eV_against_the_top_on_the_structures_mesh": -1.81, "parting_Ni1–C16_Å": 3.62, "bonded": "Ni to 3 Ni; C to 1 Ni (×5)"}}, "at_the_top": {"bonds_to_the_slab_Å": {"C10–Ni(s)": [1.97], "C12–Ni(s)": [2.18], "C14–Ni(s)": [2.13], "C16–Ni(s)": [2.05], "C18–Ni(s)": [2.15, 2.16]}, "own_bonds_Å": {"Ni1–C2": 2.0, "Ni1–C5": 1.95, "C2–C5": 1.42, "Ni1–C7": 2.06, "C5–C7": 1.41, "C10–C12": 1.46, "C12–C14": 1.43, "Ni1–C16": 1.99, "C14–C16": 1.47, "C16–H17": 1.14, "Ni1–C18": 2.1, "C10–C18": 1.47, "C16–C18": 1.49, "Ni1–H19": 1.78, "C18–H19": 1.17}, "bader_charge_e": -0.23, "bader_charges_e": {"Ni1": 0.5, "C2": -0.14, "C5": -0.07, "C7": -0.15, "C10": -0.1, "C12": -0.1, "C14": -0.09, "C16": -0.3, "C18": -0.28}, "work_function_eV": {"clean": 5.33, "with_it": 3.77}, "d_band_centre_of_the_bonded_atoms_when_clean_eV": -1.46, "moment_of_the_cell_μB": {"clean": 41.45, "with_it": 39.91}, "largest_move_of_a_slab_atom_Å": 0.25, "wavenumbers_cm-1": "48i 43 55 69 88 102 108 143 221 245 339 344 360 378 432 490 503 550 623 643 681 729 729 732 764 780 844 863 866 889 892 936 954 975 999 1011 1034 1180 1192 1209 1235 1249 1309 1341 1373 1447 1476 2256 2463 2988 3002 3033 3066 3089 3101 3105 3107", "structure_Å": "Ni1 0.00 0.00 2.91; C2 1.68 -0.02 3.99; H3 2.44 -0.24 3.23; H4 1.90 0.82 4.65; C5 0.75 -1.02 4.40; H6 0.22 -0.90 5.34; C7 0.30 -1.96 3.45; H8 -0.55 -2.61 3.68; H9 0.95 -2.29 2.63; C10 -2.62 1.82 1.99; H11 -3.55 1.48 2.44; C12 -2.10 3.17 2.19; H13 -2.70 3.98 2.61; C14 -0.67 3.14 2.19; H15 -0.02 3.92 2.59; C16 -0.25 1.75 2.00; H17 0.81 1.50 1.66; C18 -1.47 0.93 1.73; H19 -1.58 -0.17 2.10; Ni(s) -2.62 1.61 0.03; Ni(s) -1.30 3.77 0.25; Ni(s) 0.01 1.63 -0.03; Ni(s) -1.31 -0.49 0.12"}}, "notes": ["Ni(CH2CHCH2)(Cp)* is taken as it lands from the gas, with no full bond from its Ni to the slab. A form with one may be much lower, and may be the one in which it lands on another face.", "In RPBE the reactant lies above the free molecule at this structure, so that method's rates here mean little."], "run_times": ["a search for a fragment's poses with the learned potential PET-MAD (83 atoms): 794 s on 16 vCPUs (AMD EPYC).", "a search for a step's saddles with the learned potential PET-MAD (83 atoms): 7,890 s on 16 vCPUs (Intel Xeon).", "rev-vdW-DF2 search for a saddle and its ends in our DFT code, with the learned potential PET-MAD choosing the steps, 2 runs (83 atoms): 3,728 to 4,463 s each on 16 vCPUs (AMD EPYC, Intel Xeon).", "rev-vdW-DF2 relaxation of a slab in our DFT code (64 atoms): 78 s on 16 vCPUs (AMD EPYC).", "rev-vdW-DF2 single point on a slab in our DFT code, with a search for lower electronic states, 3 runs (64 to 83 atoms): 123 to 237 s each on 16 vCPUs (AMD EPYC).", "r²SCAN+rVV10 single point on a slab in our DFT code, with a search for lower electronic states, 2 runs (64 to 83 atoms): 859 to 1,030 s each on 16 vCPUs (AMD EPYC, Intel Xeon).", "optB88-vdW single point on a slab in our DFT code, with a search for lower electronic states, 2 runs (64 to 83 atoms): 463 to 641 s each on 16 vCPUs (Intel Xeon).", "RPBE single point on a slab in our DFT code, with a search for lower electronic states, 2 runs (64 to 83 atoms): 187 to 498 s each on 16 vCPUs (Intel Xeon).", "searches for saddles and their ends with a learned potential, and not DFT (83 atoms): 24 s on one shared H100.", "rev-vdW-DF2 force constants of an adsorbate by finite differences in our DFT code, 4 runs (83 atoms): 857 to 1,046 s each on 16 vCPUs (AMD EPYC, Intel Xeon)."]}